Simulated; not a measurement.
{"formula": "Au6Al2Ge", "space_group": "C2/m", "property": "Mössbauer parameters", "of": {"nucleus": "197Au"}, "method": {"name": "r²SCAN", "program": "dft", "known_error": "Those of linear gold(I) were 11 to 38% too small, and those of square-planar gold(III) up to 1.9 mm/s off, most of all where the measured one is near zero."}, "notes": ["Spin–orbit coupling is left out, which can move the gradients at and beside Au. In our tests it moved some heavy elements' by next to nothing, and Bi's in Bi₂Se₃ by over half.", "The line was fitted to shifts from −1.47 to +2.45 mm/s, so one outside that range may be further off."], "structure": {"cell": {"a": 8.095, "b": 4.563, "c": 8.954, "beta": 99.13}, "sites": [["Au", "4i", 0.0976, 0, 0.7244], ["Au", "4i", 0.3447, 0, 0.0714], ["Au", "4i", 0.4082, 0, 0.628], ["Al", "4i", 0.2463, 0, 0.3533], ["Ge", "2a", 0, 0, 0]], "relaxed_in": "r²SCAN", "starting_structure": "a calculated one from the Alexandria database"}, "values": {"sites": {"Au1": {"isomer_shift_mm_per_s": null, "quadrupole_splitting_mm_per_s": 1.73, "Vzz_1e21_V_per_m2": 15.9, "asymmetry": 0.41, "Vzz_axis": "at 31° to its shortest bond (to Ge)"}, "Au2": {"isomer_shift_mm_per_s": null, "quadrupole_splitting_mm_per_s": 0.58, "Vzz_1e21_V_per_m2": 5.05, "asymmetry": 0.71, "Vzz_axis": "towards a neighbouring Al"}, "Au3": {"isomer_shift_mm_per_s": null, "quadrupole_splitting_mm_per_s": 1.81, "Vzz_1e21_V_per_m2": 16.8, "asymmetry": 0.29, "Vzz_axis": "at 19° to its shortest bond (to Al)"}}}, "ground_state": {"method": "r²SCAN", "program": "dft", "energy_above_hull_meV_per_atom": 72, "magnetic_order": "none"}, "notes_on_the_results": {"notes": ["The parameters are for atoms at rest. Velocities are for the γ ray of 77.3 keV. The splitting has the sign of eQVzz, for the ground level's tabulated quadrupole moment Q of +547 mb (Stone, IAEA, INDC(NDS)-0833, 2021). A site's number counts its element's sites in the structure's order.", "At Au1 the isomer shift comes out as +2.17 mm/s.", "At Au2 the isomer shift comes out as +1.41 mm/s.", "At Au3 the isomer shift comes out as +3.58 mm/s.", "By Löwdin's projections in the DFT code, Au1's d orbitals hold 9.66 electrons, and dxy + dx²−y² − (dxz + dyz)/2 − dz² is −0.04, with z along the axis of Vzz; Au2's d orbitals hold 9.67 electrons, and dxy + dx²−y² − (dxz + dyz)/2 − dz² is −0.01, with z along the axis of Vzz; Au3's d orbitals hold 9.64 electrons, and dxy + dx²−y² − (dxz + dyz)/2 − dz² is −0.03, with z along the axis of Vzz. These counts move charge from anions to cations, so they compare only between sites with like neighbours, and to about 0.03 electron. A positive imbalance makes Vzz more positive, but uneven p orbitals, which aren't counted, often outweigh it.", "The isomer shift is against a source in Pt, from the density at the nucleus by a straight line that is fitted to the measured shifts of 12 sites. It misses those by nearly a fifth of their range, so the shift isn't given as a value."]}, "run_times": {"this_property": ["r²SCAN single point with electric field gradients (9 atoms, 2,400 k-points): 37 s on 16 vCPUs (Intel Xeon).", "r²SCAN single point with electric field gradients on a coarser k-mesh as a check (9 atoms, 1,176 k-points): 90 s on 4 vCPUs (Intel Xeon).", "r²SCAN single point (9 atoms, 576 k-points): 17 s on 16 vCPUs (AMD EPYC).", "Together these used 20 vCPU-minutes."]}}